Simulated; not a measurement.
{"formula": "LaRhTe", "space_group": "P6_3/mmc", "property": "orbital make-up of the electronic states", "method": {"name": "r²SCAN, with Löwdin's projections of the states", "program": "our DFT code", "known_error": "In our tests on 61 crystals, our DFT code and VASP agreed within 0.05 eV on a centre and 1 point on a share nine times in ten, but another choice of orbitals often changes a share by 10 to 60% of itself, and typically moves a centre by 0.1 eV, or by 0.3 for an early metal's d and 0.7 for a metal's p."}, "notes": ["Our DFT code projects the states on free atoms' orbitals, made orthogonal by Löwdin's method, and our own script averages over energy, so counts and shares are approximate.", "A shell's centre is the mean energy of the middle 80% of its filled states, over all its element's atoms, and its marks are the means around their 10% and 90% points. Its count includes its share of the bonds, so a formally empty shell has one too.", "Energies are from the Fermi level, and states are counted down to −12 eV, or −17 for La 5d, Te 5s and Te 5p. A shell may have gaps between its marks, so its centre is a mean and needn't be a level. Weight in a distant band can pull a mark far out, and the centre too.", "Densities of states are of both spins, and are converged to about 5%, except beside narrow peaks and in dips. Those at the Fermi level are averaged over about 0.1 eV, so beside a steep edge they take in its tail.", "The rest of the states lies in shells that aren't named, such as most elements' outer s, or in no orbital, as between the atoms. Most metals' empty p shells aren't projected on, so their neighbours' counts and shares take in part of that weight.", "The d shell of La is wide enough to take in part of the neighbours' states, so its weight in the filled states and at the Fermi level can be too high.", "The f shell of La is empty in the free atom, so its count is mixed in from other states, and its weight in the filled states and at the Fermi level depends much on the projection.", "These states are calculated without spin–orbit coupling, which would split Te 5p."], "values": {"filled_shells": {"La 5d": {"electrons_per_atom": 2.1, "centre_eV": -3.02, "lower_mark_eV": null, "upper_mark_eV": -0.9}, "La 4f": {"electrons_per_atom": 0.2, "centre_eV": -1.86, "lower_mark_eV": -4.7, "upper_mark_eV": -0.5}, "Rh 4d": {"electrons_per_atom": 8.5, "centre_eV": -2.23, "lower_mark_eV": -4.5, "upper_mark_eV": -1.1}, "Te 5s": {"electrons_per_atom": 1.5, "centre_eV": -12.59, "lower_mark_eV": -12.8, "upper_mark_eV": -11.1}, "Te 5p": {"electrons_per_atom": 4.2, "centre_eV": -4.5, "lower_mark_eV": -5.8, "upper_mark_eV": -1.4}}, "states_at_the_fermi_level_per_eV_per_atom": 0.27, "mean_states_per_eV_per_atom_in_ranges_from_the_fermi_level": {"−1.5 to 0 eV": 0.62, "−0.3 to 0 eV": 0.17, "0 to 0.3 eV": 0.54, "0 to 1.5 eV": 0.53}, "shares_at_the_fermi_level_percent": {"La 5d": 54, "Rh 4d": 17, "Te 5p": 9, "La 4f": 6, "the rest": 14}, "states_at_the_fermi_level_per_eV_per_atom_of_its_element": {"La 5d": 0.43, "La 4f": 0.047, "Rh 4d": 0.14, "Te 5s": 0.003, "Te 5p": 0.073}}, "structure": {"cell": {"a": 4.526, "c": 8.32}, "sites": [["La", "2a", 0, 0, 0], ["Rh", "2c", "1/3", "2/3", 0.25], ["Te", "2d", "1/3", "2/3", 0.75]], "relaxed_in": "r²SCAN", "starting_structure": "a calculated one, made by putting other elements into a structure from the Materials Project or the Crystallography Open Database and relaxing it with the learned potential PET-OMat"}, "ground_state": {"method": "r²SCAN", "program": "our DFT code", "energy_above_hull_meV_per_atom": 22, "magnetic_order": "none"}, "notes_on_the_results": {"notes": ["Part of La 5d lies far down, among the s bands, which pull its lower mark down to −8.0 eV, so that isn't given as a value.", "Within 1.5 eV of the Fermi level the density of states, per eV and atom and averaged over about 0.1 eV, is highest (1.51) at −1.00 eV. It stays above half of that from −1.33 to −0.83 eV. Within 1.5 eV of the Fermi level it is lowest (0.14) at −0.25 eV."]}, "run_times": {"this_property": ["Our DFT code, r²SCAN single point with density of states (6 atoms, 405 k-points, 2,312-point k-mesh for the density of states): 43 s on 4 vCPUs (Intel Xeon)."]}}